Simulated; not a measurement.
{"formula": "Y2RhCuGa4", "space_group": "Amm2", "property": "electric field gradients and quadrupole couplings", "method": {"name": "r²SCAN", "program": "dft", "known_error": "In our tests on 74 crystals, 83 quadrupole couplings of various elements lay typically 10% from the measured ones, and within 25% four times in five, though small ones can be far off."}, "notes": ["The gradients are for atoms at rest. Vzz is the tensor's principal value of largest size. A coupling is the size of eQVzz/h, for the isotope's tabulated quadrupole moment Q (Stone, IAEA, INDC(NDS)-0833, 2021). A site's number counts its element's sites in the structure's order.", "At Y1, Y2, Rh, Ga1 and Ga2, a coarser mesh of k-points may change the gradient by up to a quarter, or by 0.04 × 10²¹ V/m² where it is small."], "caution": "Some of these results are doubtful; see the notes after them.", "values": {"sites": {"Y1": {"Vzz_1e21_V_per_m2": -6.74, "asymmetry": 0.92}, "Y2": {"Vzz_1e21_V_per_m2": 1.53, "asymmetry": 0.27}, "Rh": {"Vzz_1e21_V_per_m2": 4.25, "asymmetry": 0.82}, "Cu": {"Vzz_1e21_V_per_m2": 2.58, "asymmetry": 0.2, "Vzz_axis": "along a", "isotope": "63Cu", "quadrupole_coupling_size_MHz": 13.7, "highest_NQR_line_MHz": 6.91}, "Ga1": {"Vzz_1e21_V_per_m2": 7.07, "asymmetry": 0.42, "isotope": "69Ga", "quadrupole_coupling_size_MHz": 29.2, "highest_NQR_line_MHz": 15.0}, "Ga2": {"Vzz_1e21_V_per_m2": 4.03, "asymmetry": 0.9, "isotope": "69Ga", "quadrupole_coupling_size_MHz": 16.7, "highest_NQR_line_MHz": 9.4}}}, "structure": {"cell": {"a": 6.649, "b": 4.241, "c": 10.113}, "sites": [["Y", "2a", 0, 0, 0], ["Y", "2b", 0.5, 0, 0.1599], ["Rh", "2a", 0, 0, 0.2853], ["Cu", "2b", 0.5, 0, 0.872], ["Ga", "4c", 0.1974, 0, 0.7149], ["Ga", "4c", 0.3081, 0, 0.4445]], "relaxed_in": "r²SCAN", "starting_structure": "a calculated one from the Open Quantum Materials Database"}, "ground_state": {"method": "r²SCAN", "program": "dft", "energy_above_hull_meV_per_atom": 9, "magnetic_order": "none"}, "notes_on_the_results": {"notes": ["By Löwdin's projections, Cu's d orbitals hold 9.66 electrons, and dxy + dx²−y² − (dxz + dyz)/2 − dz² is 0.00, with z along the axis of Vzz. These counts move charge from anions to cations, so they compare only between sites with like neighbours, and to about 0.03 electron. A positive imbalance makes Vzz more positive, but uneven p orbitals, which aren't counted, often outweigh it.", "Where the asymmetry is near 1, Vzz's sign and axis say little."]}, "run_times": {"this_property": ["r²SCAN single point with electric field gradients, 2 runs (8 atoms): 25 s (1,350 k-points) and 48 s (2,880 k-points) on 16 vCPUs (AMD EPYC).", "r²SCAN single point (8 atoms, 600 k-points): 57 s on 4 vCPUs (AMD EPYC).", "Together these used 23 vCPU-minutes."]}}